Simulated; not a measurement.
{"formula": "Y3Zn4Sn4", "space_group": "Immm", "property": "plasma frequency and Fermi velocity", "method": {"name": "r²SCAN", "program": "The DFT code and BoltzTraP2 26.3.1", "known_error": "In our tests on 28 metals, its plasma frequencies missed the measured ones by 13% in the median and were mostly too high, most of all in the magnets Fe and FeSn, at 1.7 and 2.6 times the measured."}, "notes": ["BoltzTraP2 interpolated the bands from 1056 irreducible k-points. The sums over the Fermi surface are at 300 K, without spin–orbit coupling. The plasma frequency is Drude's, unscreened. All electrons are taken to have one mean free path λ, which isn't calculated. Correlations that make electrons heavier are left out.", "The remaining notes are on the crystal's structure and ground state.", "r²SCAN puts grey tin, the reference for Sn, about 0.1 eV per atom too far below white tin, the metal (against the real difference in Mehl et al., arXiv:2010.07168). So a metal's formation energy can be about 0.1 eV too high for each Sn atom, as our fit to measured intermetallics also finds, with a wide scatter. That changes its energy above the hull only where elemental Sn is a competing phase."], "values": {"plasma_frequency_eV": 3.52, "rms_fermi_velocity_1e5_m_per_s": 6.16, "resistivity_times_mean_free_path_1e-16_ohm_m2": 25.5, "lowest_plasma_frequency_eV": 3.13, "highest_plasma_frequency_eV": 3.73, "resistivity_times_mean_free_path_along_best_axis_1e-16_ohm_m2": 22.9, "resistivity_times_mean_free_path_along_worst_axis_1e-16_ohm_m2": 29.3}, "structure": {"cell": {"a": 4.189, "b": 4.435, "c": 26.9}, "sites": [["Y", "2a", 0, 0, 0], ["Y", "4j", 0.5, 0, 0.3571], ["Zn", "4i", 0, 0, 0.2528], ["Zn", "4j", 0.5, 0, 0.0953], ["Sn", "4i", 0, 0, 0.4489], ["Sn", "4j", 0.5, 0, 0.1897]], "relaxed_in": "r²SCAN", "starting_structure": "a guess, made by putting other elements into a known structure and scaling its cell"}, "ground_state": {"method": "r²SCAN", "program": "dft", "energy_above_hull_meV_per_atom": 134, "magnetic_order": "none"}, "notes_on_the_results": {"notes": ["The plasma frequency is 3.73 eV along b, 3.67 along c and 3.13 along a, with a root mean square of 3.52. On their own k-mesh, these sums have 0.28 states per eV and atom at the Fermi level.", "The resistivity times λ is 22.9 × 10⁻¹⁶ Ω m² along b, 24.9 along c and 29.3 along a, with a harmonic mean of 25.5."]}, "run_times": {"this_property": ["r²SCAN single point with band energies, 7 runs (11 atoms, 200 k-points): from 10 s (bands at 67 k-points) to 56 s (bands at 1,056 k-points) on 16 vCPUs, summing to 2.8 min.", "BoltzTraP2, band interpolation and Boltzmann transport, 4 runs (11 atoms): from 4 s (5 bands, 67 irreducible k-points) to 11 s (6 bands, 1,056 irreducible k-points) on 4 vCPUs (AMD EPYC), summing to 27 s.", "Together these used 47 vCPU-minutes."]}}